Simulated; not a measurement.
{"material": "amorphous Zr₉₁Ta₉ oxide", "nominal_atomic_percent": {"O": 67.16, "Ta": 2.96, "Zr": 29.89}, "how_its_cells_were_made": "The learned potential PET-MAD-S 1.6 cooled 6 melts of about 99 atoms (starting temperature 3400 to 3800 K) at 75 to 750 K/ps, with its pressure corrected to DFT's, to 45% of their starting temperature, and then to 300 K in a few ps. VASP, in r²SCAN+rVV10 without spin, then relaxed each glass's atoms and volume at 0 K. Springs kept the hot anions from pairing. So fast a quench leaves more disorder than a real glass has, and the composition may really crystallise or unmix.", "cell": "Number 1 of 6. One cell's values scatter about the glass's.", "atoms_in_the_cell": {"O": 65, "Ta": 2, "Zr": 30}, "structure": {"method": "A learned potential's quench, last relaxed in r²SCAN+rVV10 by our DFT code.", "cubic_cell_side_angstrom": 10.507, "positions_angstrom": {"O": [[3.47, 6.16, 4.06], [3.54, 8.35, 2.66], [1.26, 5.51, 2.52], [9.17, 7.87, 1.24], [8.91, 4.88, 2.65], [3.67, 3.46, 8.86], [5.69, 9.97, 1.77], [7.05, 0.73, 7.11], [0.95, 8.84, 5.67], [9.89, 8.58, 8.6], [3.89, 5.17, 1.24], [7.37, 8.39, 9.48], [3.41, 9.79, 5.17], [7.47, 2.4, 3.15], [3.46, 4.77, 6.43], [0.49, 10.05, 0.51], [4.66, 8.26, 8.58], [6.52, 8.66, 6.63], [2.19, 2.67, 6.62], [8.41, 3.02, 7.44], [5.13, 1.75, 2.73], [1.12, 6.56, 8.01], [10.29, 5.86, 0.34], [5.24, 8.13, 4.44], [6.7, 6.18, 5.74], [3.61, 9.95, 10.42], [3.01, 2.5, 1.16], [5.98, 0.76, 9.95], [3.99, 1.15, 7.8], [8.17, 0.04, 1.13], [0.09, 3.42, 8.4], [8.19, 2.53, 0.11], [1.49, 0.9, 4.67], [5.61, 4.72, 3.1], [2.0, 7.71, 0.07], [5.86, 5.9, 8.21], [9.02, 6.76, 4.64], [0.61, 3.25, 4.26], [1.0, 6.58, 4.7], [0.65, 4.78, 6.34], [5.36, 7.23, 0.73], [10.3, 0.78, 2.87], [6.24, 3.62, 5.8], [3.2, 7.48, 6.52], [0.84, 8.52, 2.74], [6.04, 3.45, 8.36], [4.78, 1.53, 5.31], [9.08, 1.52, 5.1], [7.01, 6.94, 3.13], [8.88, 0.49, 8.89], [3.07, 3.34, 3.6], [8.76, 6.49, 7.52], [6.68, 10.37, 4.36], [3.28, 5.87, 9.24], [1.48, 4.2, 10.12], [2.84, 0.33, 2.56], [8.98, 9.0, 6.09], [1.68, 1.39, 9.48], [0.12, 2.94, 1.57], [8.95, 9.22, 3.59], [5.54, 3.2, 0.57], [8.24, 5.08, 9.5], [8.74, 4.03, 5.17], [0.28, 0.81, 6.93], [1.97, 9.66, 8.02]], "Ta": [[4.41, 3.45, 2.19], [9.59, 9.66, 1.82]], "Zr": [[6.96, 1.68, 5.28], [7.36, 1.92, 8.84], [8.0, 9.44, 7.8], [4.97, 4.83, 9.71], [1.96, 5.75, 0.65], [9.39, 2.93, 3.22], [5.56, 9.01, 10.41], [5.01, 6.79, 2.71], [9.88, 3.85, 10.31], [2.08, 4.78, 4.77], [7.37, 8.32, 4.7], [8.99, 6.99, 9.68], [6.68, 1.38, 1.39], [10.35, 7.15, 6.39], [7.45, 4.85, 7.34], [1.67, 1.96, 2.77], [10.11, 6.62, 2.86], [0.33, 0.02, 8.93], [7.38, 5.1, 4.13], [10.28, 10.35, 4.87], [2.67, 7.87, 8.58], [10.25, 2.89, 6.4], [4.44, 2.99, 6.78], [4.71, 10.33, 3.71], [2.58, 7.99, 4.57], [3.57, 1.48, 9.78], [2.44, 0.56, 6.49], [1.9, 4.51, 8.07], [5.17, 7.24, 6.77], [2.28, 9.3, 1.37]]}}, "density": {"method": "The volume that VASP's r²SCAN+rVV10 gave after the learned potential's quench.", "known_error": "It was 4% from the measured density (root mean square) in 45 oxide glasses and dense films.", "g_per_cm3": 5.92}, "thermal_conductivity": {"method": "Calculated by the harmonic theory of Allen and Feldman, in r²SCAN+rVV10 without spin, by our plane-wave PAW DFT code. That relaxed the cell's atoms again at its volume, to 0.003 eV/Å, and found its force constants by perturbation theory, at 500 eV and Γ. They were interpolated to 4×4×4 wavevectors, with the long-ranged forces of the Born charges. A mode's diffusivity sums its couplings to the others by the heat flux, and we gave that sum's delta function a Gaussian's standard deviation of 1.2 meV, which is four spacings of the lower half of the modes. The modes have Bose–Einstein statistics, and the structure is frozen at every temperature. Anharmonicity, the long free paths of sound waves, any electrons' heat and a film's interfaces are left out.", "known_error": "It usually reads low, and it failed its check on films. For about 55 bulk oxide glasses at room temperature, it gave a median 0.8 of the measured value, and 0.65 to 1.1 for eight in ten. About a quarter of those were measured as diffusivities, which we multiplied by our own heat capacities. For 19 oxide and nitride films the median was 0.8 too, but that range was 0.5 to 1.6, and it predicted the changes between one laboratory's films no better than assuming none. In–Zn and In–Ga–Zn oxides read 0.45 to 0.75, and no oxide of Hf or Zr could be checked. Other temperatures are nearly unchecked, and the cold values can be much lower still, as Si₃N₄'s was at 100 K.", "at_300_k_w_per_m_k": 1.14, "along_x_y_and_z_at_300_k_w_per_m_k": [1.17, 1.14, 1.1], "by_temperature_w_per_m_k": {"100 K": 0.544, "150 K": 0.781, "200 K": 0.946, "250 K": 1.06, "300 K": 1.14, "400 K": 1.23, "500 K": 1.28, "600 K": 1.31}}, "dielectric_response": {"method": "Perturbation theory in r²SCAN+rVV10 by our DFT code, on a shifted 2×2×2 mesh, with the ions' part from the harmonic modes at Γ. One soft mode can dominate that part in a cell.", "known_error": "These weren't themselves checked against measurements. In 356 oxide cells both constants were a median 2% above those of a method in VASP, whose static constant erred by about 25% against measured oxides. That one was 1.6 to 1.8 times too high for five of nine films with much La or Zr, and only 0.4 to 0.6 of the four highest measured constants, those of Nb₂O₅, SrTa₂O₆, LaLuO₃ and a bismuth borate.", "electronic_dielectric_constant": 4.95, "static_dielectric_constant": 31.2, "mean_born_charges_e": {"O": -2.64, "Ta": 6.45, "Zr": 5.28}}, "notes_on_the_results": {"remarks": ["2 of the 6 melts showed Bragg peaks at first, and ended amorphous only when cooled again, faster."]}, "run_times": ["r²SCAN+rVV10 relaxation, perturbation theory with a field and Allen–Feldman sums in our DFT code (97 atoms): 497 s on 16 vCPUs (AMD EPYC)."]}